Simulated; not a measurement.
{"formula": "Nb3Sb2Te5", "space_group": "I-43m", "property": "point defect", "of": {"defect": "As on Te's site", "site": ["Te", "8c", 0.3368, 0.3368, 0.3368]}, "method": {"name": "HSE06 supercell at one k-point, with the atoms held where r²SCAN left them after a search in PBEsol, and corrected for its size", "program": "VASP 6.6.1, with our DFT code for the band gap and the permittivities, and pydefect 0.10.1 for the correction", "known_error": "Only two deep acceptors' levels were checked, which were 0.06 and 0.13 eV deeper than measured."}, "notes": ["Charges from +1 to −1 were calculated, in a supercell of 60 atoms whose images lie 9.9 Å apart. There, at one mean-value k-point, away from Γ, VASP relaxed seven defect structures with PBEsol, and then, with r²SCAN, the best at each charge that the defect held. A relaxation stops, often at its first step in the second functional, once it is predicted to gain under 4 meV more in the first or 8 meV in the second, and that gain is counted. One that runs out of steps may have up to 50 meV left. The size correction (after Kumagai and Oba) uses a static permittivity of 24. Of two sites it is on the one that is lowest at a charge of −1, by 0.38 eV in PBEsol. Its other charges were started only there, and on another site its levels may differ.", "Only the nearest neighbours are listed, so longer bonds may be left out."], "caution": "Some of these results are doubtful; see the notes after them.", "structure": {"cell": {"a": 9.892}, "sites": [["Nb", "12e", 0.3429, 0, 0], ["Sb", "8c", 0.1659, 0.1659, 0.1659], ["Te", "8c", 0.3368, 0.3368, 0.3368], ["Te", "12d", 0.25, 0.5, 0]], "relaxed_in": "r²SCAN", "starting_structure": "a calculated one from the Materials Project"}, "values": {"host_band_gap_eV": 1.25, "stable_charges": [0, -1], "transition_levels": [{"charges": "0/-1", "above_valence_band_eV": null, "below_conduction_band_eV": null}]}, "ground_state": {"method": "r²SCAN", "program": "our DFT code", "energy_above_hull_meV_per_atom": 6, "magnetic_order": "none"}, "notes_on_the_results": {"notes": ["VASP then ran HSE06 on three of the defect's structures and on the perfect cell, with the atoms held. Those are the states that were stable in r²SCAN or might become so, and the hybrid hasn't tested any other charge. The valence-band top is the perfect cell's highest level, moved by r²SCAN's step from its k-point to the true top, and the gap of 1.2 eV is HSE06's by our DFT code. These values leave out spin–orbit coupling, which narrows the ground state's gap by 0.08 eV.", "A carrier is widely spread in the hybrid. In so small a cell its exchange with itself and the size correction then make its level too deep, so that isn't settled. In our tests such acceptors came out 0.15 to 0.35 eV deeper than measured.", "A charge of +1 isn't counted, since its last carriers are probably the band's own, which only so small a cell holds near the defect.", "As the Fermi level rises through the gap, the defect's charge seems to go from +1 to 0, then −1. (+1/0) isn't settled, and came out 0.08 eV above the valence-band top and 1.17 eV below the conduction-band bottom. (0/−1) isn't settled, and came out 0.13 eV above the valence-band top and 1.12 eV below the conduction-band bottom.", "Counting from the valence-band top, the study from r²SCAN's energies, in the same gap, has (0/−1) shallow, about 0.052 eV from the valence-band top by a hydrogen-like model.", "At a charge of −1, it has 4 Sb at 2.80 to 3.17 Å and 3 Nb at 2.84 Å, where Te had 3 Nb at 2.89 Å and 4 Sb at 2.93 to 3.26 Å. At a charge of 0, with one unpaired electron and 43% of the atoms' spin on three Nb, it has 4 Sb at 2.80 to 3.18 Å and 3 Nb at 2.83 Å, where Te had 3 Nb at 2.89 Å and 4 Sb at 2.93 to 3.26 Å. At a charge of +1, it has 3 Nb at 2.78 to 2.83 Å and 4 Sb at 2.98 to 3.13 Å, where Te had 3 Nb at 2.89 Å and 4 Sb at 2.93 to 3.26 Å.", "At a charge of +1 and 0 a carrier has a wide orbital, which in so small a cell gains up to 0.09 eV too much by exchange with itself, so it may be bound that much less.", "The remaining notes are on the crystal's structure and ground state.", "Without spin–orbit coupling, a narrow gap in r²SCAN of a compound of Sb, Te, Hg or Tl can be too wide as well as too narrow."]}, "run_times": {"this_property": ["Our DFT code, HSE06 single point with band energies (20 atoms, 32 k-points, bands at 4 k-points): 3.6 min on 16 vCPUs (AMD EPYC).", "Our DFT code, r²SCAN single point with band energies (20 atoms, 4×4×4 k-mesh, bands at 4 k-points): 28 s on 4 vCPUs (AMD EPYC).", "Our DFT code, r²SCAN DFPT Γ-point phonons, permittivity and Born charges with their ground state (20 atoms, 4×4×4 k-mesh, further k-points of its own for the field's response): 3.5 min on 16 vCPUs (AMD EPYC).", "pydefect, finite-size charge corrections, 9 runs: 2 to 3 s each on 4 vCPUs, summing to 21 s.", "Its runs, timed or not, include those on the perfect crystal, and the semilocal search for the defect's structures."]}}